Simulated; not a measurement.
{"formula": "NiPtCu3", "space_group": "Pnma", "property": "magnetic ground state among collinear orders", "method": {"name": "r²SCAN", "program": "dft", "known_error": "On metals of V to Ni other than oxides and halides in our tests, it told rightly whether a magnet has a net moment or is an antiferromagnet in 82 of 96, made strong magnets' net moments 14% too large on average, and gave moments to 13 of 22 that have no magnetic order. Its competing phases and elements may have used any of our builds. Put on one zero, their energies agreed within 0.13 meV per atom in nine of ten, but about one magnetic run in fifty ended in another state."}, "notes": ["The moments are spins alone, and a site's is that within a sphere whose radius is about 0.4 of its atom's shortest bond.", "The values with spin–orbit coupling rest on a further run, with no atom moved and the spins started along c. All the others leave it out.", "Moments that are too large can reverse the polarisation's sign, as they do in iron.", "In our tests r²SCAN made most magnetic metals' net moments too large, a few by over half. A weak moment can be several times too large, and even a large one may not be real."], "caution": "Some of these results are doubtful; see the notes after them.", "structure": {"cell": {"a": 5.16, "b": 3.648, "c": 12.871}, "sites": [["Ni", "4c", 0.1174, 0.25, 0.0464], ["Pt", "4c", 0.1277, 0.25, 0.6487], ["Cu", "4c", 0.1231, 0.25, 0.2482], ["Cu", "4c", 0.1262, 0.25, 0.8532], ["Cu", "4c", 0.1325, 0.25, 0.4502]], "relaxed_in": "r²SCAN", "starting_structure": "a calculated one from the Alexandria database"}, "values": {"magnetic_order": "ferromagnetic", "kind_of_order_is_decided_in_this_method": false, "net_moment_μB_per_formula_unit": 0.52, "magnetisation_T": 0.1, "site_moments_μB": {"Ni": 0.49, "Pt": 0.03}, "spin_polarisation_at_fermi_level_percent": -46, "with_spin_orbit": {"sizes_of_spin_moments_μB": {"Ni": 0.47}, "net_spin_moment_μB_per_formula_unit": 0.49}, "without_it_on_the_same_k_points": {"sizes_of_spin_moments_μB": {"Ni": 0.49}, "net_spin_moment_μB_per_formula_unit": 0.51}, "list_of_orders": [{"order": "parallel spins", "energy_meV_per_magnetic_atom": 0}, {"order": "spins opposed in none of the Ni–Ni pairs at 2.49 Å, none at 4.51 Å and all at 5.84 Å", "energy_meV_per_magnetic_atom": 2.7}, {"order": "spins opposed in none of the Ni–Ni pairs at 2.49 Å, all at 4.51 Å and half at 5.84 Å", "energy_meV_per_magnetic_atom": 6.3}, {"order": "spins opposed in half of the Ni–Ni pairs at 2.49 Å, half at 4.51 Å and all at 5.84 Å (0.2 μB on Ni)", "energy_meV_per_magnetic_atom": 14.5}]}, "ground_state": {"method": "r²SCAN", "program": "dft", "energy_above_hull_meV_per_atom": 57}, "notes_on_the_results": {"notes": ["By their coarse meshes of k-points, the list's energies can be several meV off.", "The polarisation is averaged over about 0.1 eV, and is negative since it favours the minority spin.", "The magnetic order is undecided, since the lowest states are too close to rank with confidence. One of them has opposed spins and no net moment, and the values are for another. DFT often gives a metal weak moments that the real one lacks, so this one's may not be real.", "This is the lowest state found from 12 collinear starts. The list's distances and energies, per Ni, are from rougher runs with fewer k-points, on the structure relaxed from parallel spins. With the full k-points, and relaxed only where that promised a gain, the best other state lies 2.6 meV per Ni higher. The list leaves out the state without moments, which lies at +15.8."]}}